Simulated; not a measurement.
{"formula": "Ca2CeNbO6", "space_group": "Pc", "property": "magnetic ordering temperature, exchange couplings and magnons", "method": {"name": "r²SCAN+U (U = 1 eV on Ce) fit to collinear orders' energies, with a classical Monte Carlo", "program": "The DFT code and UppASD 6.0.2", "known_error": "Our tests had too few crystals with such spins to give its error."}, "notes": ["These values belong to the calculated collinear order, which may well not be the real one, and another order would have others.", "The couplings are from the energies of collinear orders, with the relaxed crystal held. 17 runs were made, in cells of up to 40 atoms. The k-meshes have 16 to 36 points.", "The Curie–Weiss temperature is much rougher than an ordering temperature, and can have the wrong sign where couplings compete.", "With the same couplings, quantum spins S would have mean-field and Curie–Weiss temperatures (S + 1)/S times as large as these classical ones.", "With a U the couplings and magnons may still be too strong. Classical spins order too low, which can hide that in the temperature.", "The remaining notes are on the crystal's structure and ground state.", "In our tests on UO₂, CeO₂ and CeF₃, the gap in r²SCAN+U was about 1 to 3 eV too narrow (against the measured gaps in Chen and Kaltsoyannis, J. Phys. Chem. C 126, 11426, 2022; Lukens et al., Chemical Science, 2023; and Itoh et al., Journal of Luminescence, 2009).", "r²SCAN+U can choose the wrong magnetic order, or give one to a crystal that really has none."], "caution": "The crystal's structure or ground state is in some doubt; see the notes after the results.", "values": {"curie_temperature_K": null}, "structure": {"cell": {"a": 5.637, "b": 5.893, "c": 9.902, "beta": 124.62}, "sites": [["Ca", "2a", 0, 0.1929, 0], ["Ca", "2a", 0.2304, 0.249, 0.7484], ["Ce", "2a", 0.4626, 0.3017, 0.4915], ["Nb", "2a", 0.7288, 0.2473, 0.2466], ["O", "2a", 0.0749, 0.0656, 0.3078], ["O", "2a", 0.3901, 0.4207, 0.1997], ["O", "2a", 0.4928, 0.0385, 0.6805], ["O", "2a", 0.6202, 0.3002, 0.0208], ["O", "2a", 0.8435, 0.1922, 0.4791], ["O", "2a", 0.9759, 0.4742, 0.8202]], "relaxed_in": "r²SCAN+U (U = 1 eV on Ce)", "starting_structure": "a guess, made by putting other elements into another crystal's structure, and relaxing or resizing it with learned potentials"}, "ground_state": {"method": "r²SCAN+U", "program": "dft", "energy_above_hull_meV_per_atom": 1, "magnetic_order": "ferromagnetic", "kind_of_order_is_decided_in_this_method": false}, "notes_on_the_results": {"notes": ["Because of the f moments of Ce, none of the figures below is given as a value.", "They are fitted to E = −Σ J e·e over pairs of unit vectors, so a positive J favours parallel spins. There are 7 couplings, out to 8.1 Å, which take in those of longer bonds. Of the couplings, 1 is too small to tell from none, and taken as none. The fit has no separate term for 2 bonds within that reach, the shortest at 8.15 Å, so their couplings are either missing or taken in by others. The fit misses the energies by 0.00 meV per spin, where those energies span 0.11 meV per spin. The spins are Ce 1.0 μB, by the orders' net moments. Spin–orbit coupling is left out, and the functional describes the f moments of Ce badly, so what follows may be far from the truth.", "The chief couplings in meV, each with the first atom's number of such neighbours: Ce–Ce +0.01 (2 at 5.48 Å), 0.00 (2 at 5.48 Å), +0.02 (2 at 5.64 Å), +0.02 (2 at 5.89 Å), +0.01 (4 at 6.10 Å).", "All of one atom's couplings add up to: Ce +0.11 meV.", "In the model this order is stable against every small turn, so no spiral, canting or other order lies lower.", "In a classical Monte Carlo (UppASD) it orders at 0.33 K, against 0.44 K in mean field. The Curie–Weiss temperature is +0.44 K for these classical spins.", "Magnons, by UppASD's linear spin-wave theory without anisotropy: their band is 0.43 meV wide, and the stiffness D of ħω = Dq² is 1.1 meV Å², the geometric mean of three principal values that run from 0.61 to 1.6. That is an exchange stiffness A of 0.00 pJ/m.", "The remaining notes are on the crystal's structure and ground state.", "The magnetic order is undecided, since the lowest states are too close to rank with confidence."]}, "run_times": {"this_property": ["r²SCAN+U single point, 16 runs (spin-polarised): from 24 s to 2.1 min (both of those: 40 atoms, 16 k-points) on 16 vCPUs, summing to 18 min.", "r²SCAN+U single point (20 atoms, 36 k-points, spin-polarised): 1.7 min on 4 vCPUs (Intel Xeon).", "UppASD, classical Heisenberg Monte Carlo temperature scan with the model's ground state and spin waves (2 spins and 12 couplings per cell, supercells of some thousands of spins): 26 s on 16 vCPUs (AMD EPYC).", "Together these used 5.1 vCPU-hours."]}}